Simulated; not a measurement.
{"formula": "C10H14O3", "space_group": "P2_1", "property": "electric field gradients and quadrupole couplings", "method": {"name": "r²SCAN+rVV10", "program": "dft", "known_error": "In our tests on 74 crystals, 83 quadrupole couplings of various elements lay typically 10% from the measured ones, and within 25% four times in five, though small ones can be far off."}, "notes": ["The gradients are for atoms at rest. Vzz is the tensor's principal value of largest size. A coupling is the size of eQVzz/h, for the isotope's tabulated quadrupole moment Q (Stone, IAEA, INDC(NDS)-0833, 2021). A site's number counts its element's sites in the structure's order.", "Our tests had no ²H. Where water or a CH₃, NH₃ or NH₄ group turns, a measured coupling is an average, and can be far smaller.", "The remaining notes are on the crystal's structure and ground state.", "In a crystal of molecules, the gap in r²SCAN+rVV10 was typically 35 to 45% narrower than by G₀W₀ in our tests."], "caution": "Some of these results are doubtful; see the notes after them.", "structure": {"cell": {"a": 7.991, "b": 6.658, "c": 8.338, "beta": 103.17}, "sites": [["C", "2a", 0.0352, 0.002, 0.3385], ["C", "2a", 0.1017, 0.5, 0.9666], ["C", "2a", 0.0969, 0.4084, 0.7996], ["C", "2a", 0.2433, 0.4044, 0.097], ["C", "2a", 0.2645, 0.4952, 0.2683], ["C", "2a", 0.4145, 0.3934, 0.3861], ["C", "2a", 0.4094, 0.4185, 0.0406], ["C", "2a", 0.4172, 0.93, 0.6666], ["C", "2a", 0.4094, 0.4317, 0.8686], ["C", "2a", 0.4355, 0.9302, 0.848], ["H", "2a", 0.0231, 0.9768, 0.0034], ["H", "2a", -0.0288, 0.4364, 0.5431], ["H", "2a", -0.0134, 0.6637, 0.6568], ["H", "2a", 0.0772, 0.2458, 0.804], ["H", "2a", 0.1641, 0.977, 0.3186], ["H", "2a", 0.1228, 0.662, 0.9601], ["H", "2a", 0.1456, 0.4759, 0.311], ["H", "2a", 0.2101, 0.2452, 0.1059], ["H", "2a", 0.2889, 0.6568, 0.2627], ["H", "2a", 0.3243, 0.9512, 1.0201], ["H", "2a", 0.3205, 0.817, 0.614], ["H", "2a", 0.3902, 0.2316, 0.3844], ["H", "2a", 0.3613, 0.076, 0.6223], ["H", "2a", 0.4269, 0.4443, 0.5125], ["O", "2a", 0.2879, 0.949, 0.8947], ["O", "2a", 0.262, 0.434, 0.7539], ["O", "2a", 0.4567, 0.9459, 0.184]], "relaxed_in": "r²SCAN+rVV10", "starting_structure": "a measured one from the Crystallography Open Database"}, "values": {"sites": {"C1": {"Vzz_1e21_V_per_m2": 0.61, "asymmetry": 0.07}, "C2": {"Vzz_1e21_V_per_m2": -0.44, "asymmetry": 0.85}, "C3": {"Vzz_1e21_V_per_m2": 4.93, "asymmetry": 0.08}, "C4": {"Vzz_1e21_V_per_m2": 0.64, "asymmetry": 0.53}, "C5": {"Vzz_1e21_V_per_m2": -0.48, "asymmetry": 0.78}, "C6": {"Vzz_1e21_V_per_m2": -0.96, "asymmetry": 0.89}, "C7": {"Vzz_1e21_V_per_m2": 0.59, "asymmetry": 0.41}, "C8": {"Vzz_1e21_V_per_m2": 0.67, "asymmetry": 0.16}, "C9": {"Vzz_1e21_V_per_m2": -3.25, "asymmetry": 0.8}, "C10": {"Vzz_1e21_V_per_m2": -4.07, "asymmetry": 0.62}, "H1": {"Vzz_1e21_V_per_m2": 2.76, "asymmetry": 0.01, "isotope": "2H", "quadrupole_coupling_size_MHz": 0.191, "highest_NQR_line_MHz": 0.144}, "H2": {"Vzz_1e21_V_per_m2": 2.83, "asymmetry": 0.03, "isotope": "2H", "quadrupole_coupling_size_MHz": 0.195, "highest_NQR_line_MHz": 0.148}, "H3": {"Vzz_1e21_V_per_m2": 2.8, "asymmetry": 0.03, "isotope": "2H", "quadrupole_coupling_size_MHz": 0.193, "highest_NQR_line_MHz": 0.146}, "H4": {"Vzz_1e21_V_per_m2": 2.6, "asymmetry": 0.05, "isotope": "2H", "quadrupole_coupling_size_MHz": 0.18, "highest_NQR_line_MHz": 0.137}, "H5": {"Vzz_1e21_V_per_m2": 2.76, "asymmetry": 0.03, "isotope": "2H", "quadrupole_coupling_size_MHz": 0.191, "highest_NQR_line_MHz": 0.145}, "H6": {"Vzz_1e21_V_per_m2": 2.7, "asymmetry": 0.02, "isotope": "2H", "quadrupole_coupling_size_MHz": 0.186, "highest_NQR_line_MHz": 0.141}, "H7": {"Vzz_1e21_V_per_m2": 2.76, "asymmetry": 0.01, "isotope": "2H", "quadrupole_coupling_size_MHz": 0.191, "highest_NQR_line_MHz": 0.144}, "H8": {"Vzz_1e21_V_per_m2": 2.66, "asymmetry": 0.01, "isotope": "2H", "quadrupole_coupling_size_MHz": 0.184, "highest_NQR_line_MHz": 0.138}, "H9": {"Vzz_1e21_V_per_m2": 2.67, "asymmetry": 0.01, "isotope": "2H", "quadrupole_coupling_size_MHz": 0.184, "highest_NQR_line_MHz": 0.139}, "H10": {"Vzz_1e21_V_per_m2": 2.09, "asymmetry": 0.25, "isotope": "2H", "quadrupole_coupling_size_MHz": 0.144, "highest_NQR_line_MHz": 0.117}, "H11": {"Vzz_1e21_V_per_m2": 2.72, "asymmetry": 0.03, "isotope": "2H", "quadrupole_coupling_size_MHz": 0.188, "highest_NQR_line_MHz": 0.142}, "H12": {"Vzz_1e21_V_per_m2": 2.73, "asymmetry": 0.03, "isotope": "2H", "quadrupole_coupling_size_MHz": 0.188, "highest_NQR_line_MHz": 0.143}, "H13": {"Vzz_1e21_V_per_m2": 2.66, "asymmetry": 0.04, "isotope": "2H", "quadrupole_coupling_size_MHz": 0.184, "highest_NQR_line_MHz": 0.14}, "H14": {"Vzz_1e21_V_per_m2": 2.7, "asymmetry": 0.02, "isotope": "2H", "quadrupole_coupling_size_MHz": 0.187, "highest_NQR_line_MHz": 0.141}, "O1": {"Vzz_1e21_V_per_m2": 12.3, "asymmetry": 0.36, "Vzz_axis": "at 57° to the line to its nearest atom, an H", "isotope": "17O", "quadrupole_coupling_size_MHz": 7.59, "highest_NQR_line_MHz": 2.22}, "O2": {"Vzz_1e21_V_per_m2": 15.5, "asymmetry": 0.43, "Vzz_axis": "at 30° to its shortest bond (to C)", "isotope": "17O", "quadrupole_coupling_size_MHz": 9.59, "highest_NQR_line_MHz": 2.78}, "O3": {"Vzz_1e21_V_per_m2": -11.6, "asymmetry": 0.7, "Vzz_axis": "at 86° to its shortest bond (to C)", "isotope": "17O", "quadrupole_coupling_size_MHz": 7.15, "highest_NQR_line_MHz": 1.99}}}, "ground_state": {"method": "r²SCAN+rVV10", "program": "dft", "energy_above_hull_meV_per_atom": 125, "magnetic_order": "none"}, "notes_on_the_results": {"notes": ["By Löwdin's projections, O1's p orbital along the axis of Vzz holds 1.37 electrons, and the two across it 1.73 each on average; O2's p orbital along the axis of Vzz holds 1.27 electrons, and the two across it 1.71 each on average; O3's p orbital along the axis of Vzz holds 1.77 electrons, and the two across it 1.51 each on average. These counts move charge from anions to cations, so they compare only between sites with like neighbours, and to about 0.03 electron. In our tests such counts followed large changes of a gradient, but not always those of about 10%.", "Where the asymmetry is near 1, Vzz's sign and axis say little.", "The remaining notes are on the crystal's structure and ground state.", "Its volume ends 9% smaller and its cell's b ends 7% shorter than in the measured structure from which it began. The calculation leaves out thermal and zero-point expansion."]}, "run_times": {"this_property": ["r²SCAN+rVV10 single point with electric field gradients (54 atoms, 90 k-points): 21 s on 16 vCPUs (AMD EPYC).", "r²SCAN+rVV10 single point (54 atoms, 90 k-points): 33 s on 16 vCPUs (AMD EPYC).", "Together these used 14 vCPU-minutes."]}}